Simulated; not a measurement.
{"material": "amorphous In₇₆Si₂₄ oxide", "nominal_atomic_percent": {"In": 29.01, "O": 61.83, "Si": 9.16}, "how_its_cells_were_made": "The learned potential PET-MAD-S 1.6 cooled 6 melts of about 99 atoms (starting temperature 3400 to 4100 K) at 75 to 90 K/ps, with its pressure corrected to DFT's, to 45% of their starting temperature, and then to 300 K in a few ps. VASP, in r²SCAN+rVV10 without spin, then relaxed each glass's atoms and volume at 0 K. Springs kept the hot anions from pairing. So fast a quench leaves more disorder than a real glass has, and the composition may really crystallise or unmix.", "cells": 6, "density": {"method": "The volume that VASP's r²SCAN+rVV10 gave after the learned potential's quench.", "known_error": "It was 4% from the measured density (root mean square) in 45 oxide glasses and dense films.", "g_per_cm3": 5.86}, "thermal_conductivity": {"method": "Calculated by the harmonic theory of Allen and Feldman, in r²SCAN+rVV10 without spin, by our plane-wave PAW DFT code. That relaxed each cell's atoms again at its volume, to 0.003 eV/Å, and found its force constants by perturbation theory, at 500 eV and Γ. They were interpolated to 4×4×4 wavevectors, with the long-ranged forces of the Born charges. A mode's diffusivity sums its couplings to the others by the heat flux, and we gave that sum's delta function a Gaussian's standard deviation of 1.1 to 1.2 meV, which is four spacings of the lower half of the modes. The modes have Bose–Einstein statistics, and the structure is frozen at every temperature. Anharmonicity, the long free paths of sound waves, any electrons' heat and a film's interfaces are left out.", "known_error": "It usually reads low, and it failed its check on films. For about 55 bulk oxide glasses at room temperature, it gave a median 0.8 of the measured value, and 0.65 to 1.1 for eight in ten. About a quarter of those were measured as diffusivities, which we multiplied by our own heat capacities. For 19 oxide and nitride films the median was 0.8 too, but that range was 0.5 to 1.6, and it predicted the changes between one laboratory's films no better than assuming none. In–Zn and In–Ga–Zn oxides read 0.45 to 0.75, and no oxide of Hf or Zr could be checked. Other temperatures are nearly unchecked, and the cold values can be much lower still, as Si₃N₄'s was at 100 K.", "numerical_tests": "In tests on three to fourteen oxide cells each, other k-points, a higher cutoff or HSE06 moved the value at 300 K by under 2%. Twice the atoms moved Al₂O₃'s by 2%, and SiO₂'s by −1 ± 8%. VASP's force constants, with our own sum, agreed within 3% in two cells.", "cautions": ["Some of these results are doubtful; see the notes after them."], "at_300_k_w_per_m_k": 0.662, "its_standard_error_over_the_cells": 0.02, "by_cell_at_300_k_w_per_m_k": {"1": 0.664, "2": 0.663, "3": 0.584, "4": 0.665, "5": 0.726, "6": 0.671}, "thermal_diffusivity_at_300_k_mm2_per_s": 0.281, "by_temperature_w_per_m_k": {"100 K": 0.393, "150 K": 0.503, "200 K": 0.577, "250 K": 0.627, "300 K": 0.662, "400 K": 0.706, "500 K": 0.73, "600 K": 0.745}, "notes_on_the_results": {"cautions": ["In cell 1, some interpolated modes away from Γ are imaginary, and are left out."]}}, "minimum_thermal_conductivity": {"method": "Cahill and Pohl's formula, for comparison, with the speeds of sound from Voigt's averages of VASP's r²SCAN+rVV10 elastic constants. For those a learned potential proposed how the ions follow a strain.", "known_error": "For about 75 oxides and nitrides, the value at 300 K was a median 1.0 times the measured one, and 0.7 to 1.6 for eight in ten. Such cells' Young's moduli average about a fifth under the measured ones, so the speeds are probably a tenth low.", "longitudinal_and_transverse_speeds_km_per_s": [5.02, 2.49], "at_300_k_w_per_m_k": 0.9, "at_high_temperature_w_per_m_k": 1.0}, "thermodynamics": {"method": "Our harmonic sums over the same r²SCAN+rVV10 modes of our DFT code, at constant volume.", "known_error": "They weren't checked against measurements. They leave out anharmonicity, expansion, the glass transition and the configurational entropy.", "heat_capacity_j_per_g_k": {"100 K": 0.178, "150 K": 0.257, "200 K": 0.319, "250 K": 0.366, "300 K": 0.402, "400 K": 0.449, "500 K": 0.478, "600 K": 0.495}, "vibrational_entropy_at_300_k_j_per_k_and_mole_of_atoms": 20.3, "zero_point_energy_mev_per_atom": 71.8}, "vibrations": {"method": "Our sums over the same harmonic r²SCAN+rVV10 modes and Allen–Feldman diffusivities of our DFT code, with the cells pooled. A participation ratio is 1 where all atoms share a mode's energy equally.", "known_error": "They weren't checked against measurements. In four cells of various glasses, VASP's wavenumbers agreed within about 5 cm⁻¹ (root mean square). So small a cell describes the lowest band poorly, and overstates a localised mode's participation ratio.", "columns": ["per cent of the modes", "their mean diffusivity in mm²/s", "per cent of the conductivity at 300 K", "their mean participation ratio at Γ", "per cent of the infrared intensity at Γ, by the Born charges of every cell"], "by_wavenumber_per_cm": {"0 to 100": [10.7, 0.527, 27.0, 0.24, 1.3], "100 to 200": [19.8, 0.37, 33.9, 0.32, 6.8], "200 to 300": [15.2, 0.221, 14.5, 0.35, 10.6], "300 to 400": [11.7, 0.184, 8.2, 0.28, 12.2], "400 to 500": [12.3, 0.193, 7.9, 0.27, 16.1], "500 to 600": [11.8, 0.185, 6.1, 0.24, 14.2], "600 to 700": [5.9, 0.097, 1.4, 0.1, 5.2], "700 to 800": [1.7, 0.027, 0.1, 0.04, 3.0], "800 to 900": [4.9, 0.063, 0.4, 0.07, 12.5], "900 to 1000": [4.0, 0.099, 0.4, 0.08, 11.0], "1000 to 1100": [1.9, 0.083, 0.1, 0.05, 6.5], "1100 to 1200": [0.2, 0.041, 0.0, 0.02, 0.6]}}, "dielectric_response": {"method": "Perturbation theory in r²SCAN+rVV10 by our DFT code, on a shifted 2×2×2 mesh, with the ions' part from the harmonic modes at Γ. One soft mode can dominate that part in a cell, so these are medians over every cell.", "known_error": "These weren't themselves checked against measurements. In 356 oxide cells both constants were a median 2% above those of a method in VASP, whose static constant erred by about 25% against measured oxides. That one was 1.6 to 1.8 times too high for five of nine films with much La or Zr, and only 0.4 to 0.6 of the four highest measured constants, those of Nb₂O₅, SrTa₂O₆, LaLuO₃ and a bismuth borate.", "electronic_dielectric_constant": 3.85, "static_dielectric_constant": 13.5, "mean_born_charges_e": {"In": 3.25, "O": -2.01, "Si": 3.26}}, "run_times": ["r²SCAN+rVV10 relaxation, perturbation theory with a field and Allen–Feldman sums in our DFT code, 6 runs (97 to 102 atoms): 423 to 653 s each on 16 vCPUs (AMD EPYC)."]}